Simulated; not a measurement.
{"film": "amorphous In–Ga–Zn oxide (In:Ga:Zn = 3:1:1)", "defect": "one F in place of an O", "series": "F atoms in place of O in amorphous In–Ga–Zn oxide (In:Ga:Zn = 3:1:1), from site to site", "method": "Plane-wave PAW DFT in our DFT code, at the one k-point (¼, ¼, ¼) and at the film's own fixed lattice. r²SCAN found the structures, with the middle of a smooth cutoff at 330 eV in the searches and then at 540 eV. HSE06, DD-PBE0 and HISS are single points at those structures, at 510 eV. DD-PBE0 has 1/ε∞ = 0.26 of exact exchange, by the film's calculated ε∞, and HISS is a double range-separated hybrid. An even number of electrons was relaxed without spin, and then tested for a lower magnetic state in r²SCAN, but not in the hybrids. \"HSE06, relaxed\" is no single point, but has each structure converged again in HSE06. At each charge DFT relaxed starting structures about the site. Where a first round of those gave a form of the wanted sort, with an even number of electrons, a learned potential proposed more. The lowest form of that sort was taken, which needn't be the lowest in the cell. Where hops were searched, it then settled, step by step, into any lower minimum that it reaches with its charge kept, either over less than 0.2 eV or, if that minimum is no hop away, by a way no higher than its lowest hop. The film wasn't annealed about it. At +1 it's the ion F⁻ at the chosen O's site, or within 2.5 Å of it. At −1, r²SCAN searched for a form that traps two further electrons on metals, of which one lies within 4.2 Å of that site or of the ion. Where there is none, or the level (+1/−1) lies over the conduction edge, it's a shallow donor as far as this search shows, and any such trap is at most metastable. Its starts had the ion at or beside its site, so that form and level are for an ion that has had no time to diffuse away. Parting into a neutral vacancy and a distant ion is often lower, and is estimated apart, where both were calculated. That adds the vacancy's formation energy to that of the added ion that is its cell's lowest in r²SCAN, with no interaction or barrier. Charge 0 wasn't searched, since all three traps of one electron that we tested gave it to the band in a larger cell. A formation energy has the Fermi level at the same method's conduction edge, counts F from ½F₂ and O from ½O₂ at rest, and has Kumagai and Oba's correction for a charge's images. A level (q/q′) is the Fermi level at which those charges' lowest forms tie. Unless they say otherwise, levels are counted from the same method's conduction edge in the perfect cell, with its atoms at rest, so a positive one is in the band. The valence edge is that cell's highest filled level, and a level under it means that the holes would rather be in the band. Two charges' forms may lie at different places, and what is calculated from both then includes the energy of that move. The edges are from a 2×2×2 mesh through Γ. Electrons that spread over more than a quarter of the atoms are the band's, and give no value. Atoms' charges and spins, lengths and harmonic wavenumbers are r²SCAN's, the last with all but the defect's own atoms held. A free energy adds the ideal gases, those atoms' modes and an O₂'s spin states, less the chosen O's three modes for each O of the film that those atoms include or replace, and no other change in the film's vibrations or edges. To see whether the glass itself had relaxed, each of r²SCAN's forms was undone and relaxed, which can miss a gain. A form one hop away wasn't, and may include one. It's the end of a hop that was recorded, and others may end lower. In, Ga and Zn count as bonded to O, F or N within 2.65, 2.35 and 2.5 Å, and to Cl within 0.35 more. Two anions are bonded within 2.1 Å, or 2.3 with Cl. A metal's count of O leaves out an added O₂. Its bond to O is broken or made if it passes that length by 0.15 Å on both sides. Coordinates are in Å from the middle of the defect's anions, or from the O that has most of a lone hole, as are a form's distances to the chosen site and to other forms. The film's change leaves out any atom that is added or taken out, with its bonds.", "film's_making": "The film is modelled by 8 cubic, periodic and stoichiometric cells of 168 atoms, with no surface and no hydrogen of their own. A learned potential cooled each from a melt, at 10 K/ps from 1,900 to 700 K, at no pressure. r²SCAN relaxed the cells to zero pressure, though a cube keeps a shear stress of about 1 GPa, and aged them: it put a vacancy (neutral, and +2) or a proton at each O, or a hydride beside each metal atom, relaxed, undid that and relaxed again, and kept any form that was over 0.04 eV lower with no O–O or metal–metal bond. A wider search can still find lower ones. A sputtered or ALD film isn't made so, and its structure may differ.", "known_errors": "At 30 sites of ten such defects in three compositions, r²SCAN's search was repeated with up to twice the starts and other random shakes. Of their 55 forms, 51 kept their energy within 0.05 eV. The other four differed by 0.3 to 0.5 eV (20 to 35% of r²SCAN's mean gap), two each way, so a search can miss a lower form. The two that fell were among the five traps beside F or Cl, so the level (+1/−1) may well be too high, there by 0.15 eV. In cells four times as large, relaxed again in r²SCAN at the lower cutoff and with no new search, 55 formation energies moved by 0.13 eV, and 39 levels by 0.12 (root mean squares; both about 9% of that gap). Those of charged added O, of two holes and of two trapped electrons moved by up to 0.5. At the same structures, 16 r²SCAN levels differed in VASP by 0.04 eV, and 47 formation energies by 0.08 (root mean squares; 3 and 6% of that gap). From each method's conduction edge, 27 two-electron levels of added O, and of N, F or Cl in an O's place, lay on average 0.60 eV higher in r²SCAN than in the RPA with G₀W₀'s edge, and 0.42 higher in HSE06 (20 and 14% of G₀W₀'s gap). DD-PBE0's and HISS's differed from the RPA's by 2 and 4% of it (root mean squares).", "lab_check": "No energy or level of this defect in an amorphous film was compared with a measurement, so those and their trends with composition are unchecked. In crystals, the enthalpies of making ZnF₂ and GaF₃ from their metals' oxides and F₂, with O₂ given off, were compared with measured ones, at 298 K and with r²SCAN's harmonic modes. HSE06's were 2.5% off (0.05 eV for each F; a root mean square), within our bar of 0.2 eV, r²SCAN's and DD-PBE0's 3%, and HISS's 6%. In crystalline In₂O₃ and ZnO, r²SCAN's search found no form that traps further electrons. That agrees with measured films of In₂O₃ and (Mg,Zn)O, in which F is a shallow donor, though most of their F gives no carrier. HSE06's gap of amorphous InGaZnO₄ is 21% under measured ones, and DD-PBE0's and HISS's are 8 to 9% over.", "cell": {"atoms": "In42 Ga14 Zn14 O98", "side_Å": 13.01, "film's_density_g/cm³": 6.27}, "site": "cell 4, site 144 (InZn3), an O that was chosen at random, apart from its cell's others", "that_O_in_the_perfect_film": {"its_metals_(and_how_many_O_each_has)": "Zn at 1.96 Å (4 O), Zn at 2.06 Å (5 O), In at 2.08 Å (5 O), Zn at 2.14 Å (4 O)", "Bader_charge_e": -1.26, "electron's_potential_energy_over_the_mean_at_O_eV": 0.15, "atoms_within_3.5_Å_of_it_xyz": "O 0.00 0.00 0.00; Zn -0.48 -0.89 -1.68; Zn 1.67 -0.32 1.17; In -1.28 0.06 1.64; Zn 1.15 1.79 -0.19; O 2.71 0.53 -0.29; O 0.45 0.29 2.78; O -1.41 -2.24 1.13; O 0.03 2.42 -1.59; O 1.07 -0.39 -2.90; O -1.62 2.21 1.71; O -2.46 -0.72 -2.04; Zn 2.64 -0.90 -1.75; O 2.08 -2.08 1.79"}, "cell's_gap_eV": {"r²SCAN": 1.3, "HSE06": 2.39, "DD-PBE0": 3.17, "HISS": 3.3, "HSE06, relaxed": 2.48}, "calculated_static_permittivity_in_the_correction": 13.9, "charges": [{"charge": "+1", "starting_structures": "22", "it_is": "a fluoride ion", "its_anions": [{"atom": "F", "its_metals_(and_how_many_O_each_has)": "Zn at 2.03 Å (3 O), In at 2.18 Å (4 O), Zn at 2.29 Å (4 O)", "Bader_charge_e": -0.79}], "from_the_chosen_site_Å": 0.23, "film's_change": {"furthest_move": "Zn by 0.64 Å", "move_over_0.5_Å": "1 Zn", "bonds_made": "1 Zn–O"}, "atoms_within_3.5_Å_xyz": "F 0.00 0.00 0.00; Zn -0.43 -0.80 -1.82; In -1.20 0.17 1.81; Zn 1.87 -0.05 1.33; O -1.27 -2.02 1.23; O 0.17 2.50 -1.40; O 0.59 0.44 2.79; O 2.83 0.62 -0.18; Zn 1.79 2.28 -0.33; O 1.16 -0.24 -2.83; O -2.37 -0.58 -2.00; O -1.48 2.28 1.77; Zn 2.73 -0.78 -1.68; O 2.22 -1.87 1.85; O -0.61 -2.77 -2.03", "its_own_atoms'_wavenumbers_cm⁻¹": [366, 255, 170], "formation_energy_eV": {"r²SCAN": -1.65, "HSE06": -1.51, "DD-PBE0": -1.17, "HISS": -1.21, "HSE06, relaxed": -1.46}, "of_which_the_images'_correction_in_r²SCAN_eV": 0.09, "to_add_for_a_free_energy_eV": {"against": "1 bar of F₂ and 0.2 bar of O₂", "100 °C": -0.07, "250 °C": -0.1, "400 °C": -0.13}}, {"charge": "−1", "starting_structures": "44, of which 32 shared their charge with a band, or had no bond to hold it", "it_is": "a fluoride ion, with two electrons trapped near it", "its_anions": [{"atom": "F", "its_metals_(and_how_many_O_each_has)": "Ga at 1.98 Å (4 O), In at 2.17 Å (4 O), Zn at 2.33 Å (3 O)", "Bader_charge_e": -0.8}], "trapped_electrons": {"of_the_highest_filled_level": "In with 4 O has 26% (and gains 0.76 e), In with 5 O has 9% (and gains 0.25 e)", "closest_of_those_metals": "In–In at 2.87 Å, against 3.28 in the perfect film"}, "from_the_chosen_site_Å": 2.01, "film's_change": {"furthest_move": "O by 1.80 Å", "move_over_0.5_Å": "2 O and 2 Zn", "bonds_broken": "2 In–O and 1 Zn–O", "bonds_made": "1 In–O, 1 Ga–O and 3 Zn–O"}, "atoms_within_3.5_Å_xyz": "F 0.00 0.00 0.00; Ga -1.87 -0.21 -0.63; In 0.71 0.12 2.04; Zn 1.73 -1.23 -0.97; O 2.00 -1.25 0.99; O -1.10 -0.72 -2.21; O -2.24 1.44 0.29; O 0.40 2.22 2.07; O -2.79 -1.13 0.70; O 2.01 2.27 -1.04; O -1.10 -0.59 2.97; In -1.34 -2.49 1.78", "its_own_atoms'_wavenumbers_cm⁻¹": [432, 250, 173], "trapped_electrons'_Kohn–Sham_level_from_the_conduction_edge_eV": {"r²SCAN": -0.06, "HSE06": -0.52, "DD-PBE0": -1.22, "HISS": -0.93, "HSE06, relaxed": -0.63}, "formation_energy_eV": {"r²SCAN": 0.29, "HSE06": 0.15, "DD-PBE0": -0.16, "HISS": 0.04, "HSE06, relaxed": 0.09}, "of_which_the_images'_correction_in_r²SCAN_eV": 0.07, "to_add_for_a_free_energy_eV": {"against": "1 bar of F₂ and 0.2 bar of O₂", "100 °C": -0.06}}], "between_the_charges'_forms_in_r²SCAN_Å": {"+1 and −1": 1.9}, "levels_from_the_conduction_edge_eV": {"(+1/−1)": {"r²SCAN": 0.97, "HSE06": 0.83, "DD-PBE0": 0.51, "HISS": 0.63, "HSE06, relaxed": 0.77}}, "stablest_of_these_charges_at_the_conduction_edge,_before_any_hop": {"r²SCAN": "+1", "HSE06": "+1", "DD-PBE0": "+1", "HISS": "+1", "HSE06, relaxed": "+1"}, "those_methods_agree_on_it": true, "formation_energy_of_this_site's_bare_vacancy,_before_any_settling_elsewhere,_by_charge_eV": {"+2": {"r²SCAN": 2.72, "HSE06": 2.81, "DD-PBE0": 3.51, "HISS": 3.78, "HSE06, relaxed": 2.89}, "0": {"r²SCAN": 3.06, "HSE06": 2.9, "DD-PBE0": 2.94, "HISS": 3.41, "HSE06, relaxed": 2.91}}, "energy_of_filling_it_from_½F₂,_with_electrons_at_the_conduction_edge_eV": {"from charge 0 to +1": {"r²SCAN": -4.71, "HSE06": -4.41, "DD-PBE0": -4.12, "HISS": -4.61, "HSE06, relaxed": -4.36}, "from charge +2 to +1": {"r²SCAN": -4.37, "HSE06": -4.32, "DD-PBE0": -4.68, "HISS": -4.98, "HSE06, relaxed": -4.35}}, "if_it_parts_into_that_vacancy_and_a_distant_ion": {"added_ions_compared_in_this_cell": 2, "formation_energy_of_the_lowest_at_−1_eV": {"r²SCAN": -2.74, "HSE06": -2.62, "DD-PBE0": -2.98, "HISS": -3.19, "HSE06, relaxed": -2.66}, "its_sum_with_the_neutral_vacancy's_eV": {"r²SCAN": 0.32, "HSE06": 0.29, "DD-PBE0": -0.04, "HISS": 0.22, "HSE06, relaxed": 0.25}, "that_sum_over_the_searched_form_at_−1_eV": {"r²SCAN": 0.02, "HSE06": 0.13, "DD-PBE0": 0.12, "HISS": 0.17, "HSE06, relaxed": 0.15}, "level_(+1/−1)_with_that_sum,_from_the_conduction_edge_eV": {"r²SCAN": 0.98, "HSE06": 0.9, "DD-PBE0": 0.57, "HISS": 0.71, "HSE06, relaxed": 0.85}}, "notes": ["At charge −1 the ion lies 2.0 Å from its site, so that form may be better seen as an added ion near a neutral vacancy.", "At charge −1, in r²SCAN, the highest filled level lies over the conduction edge or within 0.3 eV of it, so in a larger cell the band may take its electrons.", "In r²SCAN, HSE06, DD-PBE0, HISS and relaxed HSE06 it's a shallow donor here, unless the ion can leave its site behind, and this form at −1 is at most metastable."], "note_on_the_runs": "A run of rough relaxations has up to four, with the time of all and the steps of the longest.", "run_times": ["rough r²SCAN relaxations of a search, in our DFT code, 28 runs (168 atoms): 79 to 2,235 s each on 4 vCPUs (AMD EPYC, Intel Xeon).", "relaxations with a learned potential, and not DFT (168 atoms): 5 s on one shared H100.", "r²SCAN relaxation and single point, in our DFT code, 2 runs (168 atoms): 274 to 518 s each on 8 vCPUs (Intel Xeon).", "single points in HSE06, DD-PBE0, HISS, with the search for lower states, in our DFT code, 2 runs (168 atoms): 53 to 56 s each on one H100.", "HSE06 relaxation and single point, in our DFT code, 2 runs (168 atoms): 26 to 39 s each on one H100.", "r²SCAN force constants by finite differences, in our DFT code, 3 runs (168 atoms): 188 to 720 s each on 8 vCPUs (AMD EPYC, Intel Xeon).", "the molecule F₂ in each method, with its modes, in our DFT code (2 atoms): 148 s on 8 vCPUs (AMD EPYC).", "the molecule O₂ in each method, in our DFT code (2 atoms): 46 s on one H200.", "rough r²SCAN relaxations of a search, in our DFT code (168 atoms): 7 s on one H200.", "r²SCAN relaxation and single point, in our DFT code (168 atoms): 14 s on one H200.", "single points in HSE06, DD-PBE0, HISS, with the search for lower states, in our DFT code (168 atoms): 46 s on one H200.", "HSE06 relaxation and single point, in our DFT code (168 atoms): 28 s on one H200.", "single points in r²SCAN, HSE06, DD-PBE0, HISS, with the search for lower states, in our DFT code (168 atoms): 146 s on one H200.", "single points in HSE06, with the search for lower states, in our DFT code (168 atoms): 36 s on one H200."]}